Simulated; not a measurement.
{"formula": "Sc2Cd2C", "space_group": "R-3m", "property": "Bader charges", "method": {"name": "r²SCAN, with Bader's analysis of the density", "program": "our DFT code", "known_error": "In our tests on over 100 crystals, our DFT code's and VASP's mean charges of an element differed by 0.01 e in the median, and by about 0.3 e at most, in perchlorates, where our DFT code's match a calculation with all the electrons."}, "notes": ["A Bader charge is not an oxidation state: in a salt it's usually smaller, and in an alloy it also counts how the atoms share the space.", "Our own script averages the atoms' charges, and gives any maximum of the density on a bond between two like atoms of a non-metal or metalloid to those atoms.", "Electrons between the atoms, as in an electride, count as an atom's unless the density has a maximum there."], "structure": {"cell": {"a": 3.301, "c": 30.186}, "sites": [["Sc", "6c", 0, 0, 0.374], ["Cd", "6c", 0, 0, 0.1262], ["C", "3a", 0, 0, 0]], "relaxed_in": "r²SCAN", "starting_structure": "a calculated one from the Alexandria database"}, "values": {"mean_charges_e": {"Sc": 1.59, "Cd": -0.45, "C": -2.26}, "mean_basin_volumes_Å3": {"Sc": 11.6, "Cd": 27.1, "C": 17.6}}, "ground_state": {"method": "r²SCAN", "program": "our DFT code", "energy_above_hull_meV_per_atom": 5, "magnetic_order": "none"}, "run_times": {"this_property": ["Our DFT code, r²SCAN single point with Bader charges (5 atoms, 1,024 k-points): 7 s on 4 vCPUs (AMD EPYC)."]}}